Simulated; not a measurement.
{"formula": "Li2LaPuF8", "space_group": "I-4", "property": "refractive index and optical absorption", "method": {"name": "r²SCAN by independent particles, moved to HSE06's gap, without excitons, local fields, phonons or spin–orbit coupling", "program": "dft", "known_error": "In our test on PbTe, whose gap spin–orbit coupling nearly closes, this method falsely made it a solar cell of 28% efficiency."}, "notes": ["Spin–orbit coupling, which is left out, splits a partly filled f shell, and may change the gap and this spectrum markedly.", "The onsets share the error of HSE06's gap. We have no test on such magnets, and in our tests on four magnetic dioxides of actinides HSE06 missed the measured gap by 0.3 eV on average.", "Coordinates of k are in the reciprocal axes of the conventional cell.", "The remaining notes are on the crystal's structure and ground state.", "A partly filled 5f shell has several states in r²SCAN, and a calculation can end in one that is up to 0.1 eV per atom above the lowest, with another gap and another ranking of the magnetic orders.", "r²SCAN puts the filled 5f levels of plutonium too high and the empty ones too low, so the real gap may be much wider than r²SCAN's, as it was by 1.5 to 2 eV in our tests of three dioxides.", "The ground state's two gaps alone don't show whether spin–orbit coupling has inverted the bands.", "With spin–orbit coupling a gap in r²SCAN is usually too narrow, unless the bands are inverted, so it needn't be nearer the real one than the gap without.", "r²SCAN can choose the wrong magnetic order, or give one to a crystal that really has none."], "caution": "Some of these results are doubtful; see the notes after them.", "structure": {"cell": {"a": 5.293, "c": 11.52}, "sites": [["Li", "2a", 0, 0, 0], ["Li", "2c", 0, 0.5, 0.25], ["La", "2b", 0, 0, 0.5], ["Pu", "2d", 0, 0.5, 0.75], ["F", "8g", 0.1522, 0.2702, 0.9176], ["F", "8g", 0.1578, 0.7717, 0.3301]], "relaxed_in": "r²SCAN", "starting_structure": "a calculated one from the Alexandria database"}, "values": {"refractive_index_at_long_wavelengths": 1.51, "electronic_permittivity": 2.28, "refractive_index_at_589_nm": 1.52, "refractive_index_at_589_nm_by_polarisation": {"across c": 1.51, "along c": 1.54}, "birefringence_at_long_wavelengths": 0.025, "birefringence_at_589_nm": 0.026, "abbe_number": 86, "onset_of_direct_absorption_at_1_per_μm_eV": 4.23, "onset_above_band_gap_eV": 0.52, "onset_of_direct_absorption_at_10_per_μm_eV": 6.93, "direct_absorption_at_589_nm_per_μm": 0, "efficiency_of_an_ideal_solar_cell_0.5_μm_thick_by_direct_absorption_percent": 0.1}, "ground_state": {"method": "r²SCAN", "program": "dft", "energy_above_hull_meV_per_atom": 46, "magnetic_order": "ferromagnetic", "kind_of_order_is_decided_in_this_method": false}, "notes_on_the_results": {"notes": ["Spin–orbit coupling takes much of r²SCAN's gap, so this spectrum, which lacks it, may be far from the real one.", "Every transition is moved up by 2.70 eV, which makes the least direct gap 3.71 eV, as in HSE06. That is also its band gap.", "The transition across r²SCAN's least direct gap, at the zone-boundary point k = (0.5, 0, 0.5), is forbidden or nearly so: its Kane energy 2|p|²/m is under 0.01 eV. No transition at that point up to 3.0 eV higher has a mean Kane energy of 1 eV.", "Direct absorption that is under 1 per μm, but can still matter in a thick piece, begins at the least direct gap of 3.71 eV.", "Some polarisation reaches 1 per μm at 3.84 eV, but from 4.29 to 5.46 eV none does, and only at 5.50 eV do they all. By axis, it is first reached at 5.48 eV across c and 4.21 eV along c. In between, the strongest absorption falls back to 0.00 per μm, at 4.42 eV.", "Up to 11 eV, the mean ε₂, smoothed by 0.1 eV, has 5 peaks, of which the lowest in energy and the most prominent are 0.12 at 5.9 eV, 0.31 at 7.0 eV, 0.50 at 8.0 eV and 1.1 at 10.8 eV.", "The shift exceeds the gap that it corrects, so the strength of the absorption near the edge is uncertain. Where that absorption is strong, the index is uncertain too, even at long wavelengths. In a magnet one shift for all transitions is crude, and those within an ion's own shell, which colour many such crystals, are missing. Its magnetic order, with its orbitals, has less symmetry than the given structure, and so adds to any difference between polarisations. Domains, or warmth, would average that part out. With Pu, spin–orbit coupling could lower the edge by anything from almost nothing to about 1.2 eV, and no value from this spectrum is corrected for that. If p, d or f levels of Pu form a band edge, spin–orbit coupling mixes them, which can brighten a weak or forbidden transition, though not one that parity forbids, and can shrink the spread between polarisations. r²SCAN misplaces the f levels of La and Pu, so the transitions from or to them are unreliable.", "A weaker band lies below the main absorption, and the onset at 1 per μm may be either's.", "The remaining notes are on the crystal's structure and ground state.", "The ground state's moments on plutonium are the spins alone, without the orbital moments that spin–orbit coupling brings. The real moments on plutonium, and their order, may be quite different, or they may vanish.", "The magnetic order is undecided, since the lowest states are too close to rank with confidence.", "A distortion to a lower symmetry strains the crystal by up to 0.4% and shifts atoms by up to 0.03 Å, which is averaged out in the structure that is given."]}, "run_times": {"this_property": ["HSE06 single point with band energies, 2 runs (12 atoms, 45 k-points, bands at 7 k-points, spin-polarised): 4.6 to 5.9 min each on 16 vCPUs (Intel Xeon).", "PBEsol+U single point, 2 runs (12 atoms, 16 k-points, spin-polarised): 15 to 25 s each on 4 vCPUs (Intel Xeon).", "PBEsol+U search for the lowest filling of the orbitals (12 atoms, 16 k-points, spin-polarised, light settings): 45 s on 4 vCPUs (Intel Xeon).", "r²SCAN single point with independent-particle optics, 2 runs (12 atoms, 245 k-points, spin-polarised): 1.8 min (1 k-point for the optics, 40 empty bands) and 7.5 min (60 empty bands, k·p interpolation between the k-points) on 16 vCPUs (Intel Xeon).", "Together these used 5.4 vCPU-hours."]}}